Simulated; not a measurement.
{"material": "amorphous Si₆₇C₃₃ at 2.352 g/cm³", "nominal_atomic_percent": {"C": 33.0, "Si": 67.0}, "how_its_cells_were_made": "Learned potentials (NEPs) cooled 6 melts of about 100 atoms (starting temperature 3100 to 3300 K) at 7.1 to 110 K/ps, at the stated density. Of several coolings of each, the amorphous one of lowest energy was annealed by the learned potential PET-MAD. The amorphous ones were 6 from the NEP fitted to PBEsol. VASP, in r²SCAN+rVV10 without spin, then relaxed each glass's atoms at 0 K. Springs hindered gas molecules from forming while it was hot. The density is an input. So fast a quench leaves far more dangling bonds than a real film has, and the composition may really crystallise or unmix.", "cell": "Number 6 of 6. One cell's values scatter about the glass's.", "atoms_in_the_cell": {"C": 33, "Si": 67}, "structure": {"method": "A learned potential's quench, last relaxed in r²SCAN+rVV10 by our DFT code.", "cubic_cell_side_angstrom": 11.716, "positions_angstrom": {"C": [[7.64, 4.27, 9.24], [4.37, 8.37, 2.89], [3.65, 4.66, 3.37], [10.47, 8.01, 2.91], [4.7, 7.18, 1.74], [3.48, 1.08, 3.43], [6.07, 1.96, 10.56], [9.75, 5.06, 2.41], [3.2, 6.67, 10.72], [5.9, 6.74, 10.42], [7.72, 6.44, 7.63], [1.17, 3.28, 3.08], [2.73, 9.17, 0.52], [5.8, 2.32, 7.28], [3.17, 3.03, 5.5], [4.11, 0.26, 0.78], [0.31, 4.22, 6.13], [6.37, 2.02, 2.12], [4.24, 10.97, 9.93], [4.95, 4.34, 0.58], [5.96, 7.02, 5.35], [6.12, 11.15, 3.12], [7.39, 8.34, 3.12], [8.06, 3.82, 0.59], [8.64, 6.2, 4.87], [6.69, 5.11, 2.85], [5.95, 9.47, 0.53], [9.1, 9.89, 0.74], [4.42, 4.22, 9.32], [3.05, 5.47, 6.68], [2.51, 2.34, 8.01], [8.1, 7.04, 0.69], [1.69, 6.58, 1.89]], "Si": [[10.23, 9.71, 3.89], [7.42, 0.37, 2.09], [4.33, 0.97, 10.69], [10.32, 9.31, 11.03], [10.56, 1.42, 1.03], [7.13, 0.95, 7.54], [0.79, 0.77, 5.57], [7.36, 0.62, 10.07], [2.95, 2.85, 3.7], [1.83, 8.63, 8.01], [3.08, 2.88, 9.71], [7.05, 6.6, 3.9], [2.53, 9.49, 2.37], [4.53, 10.13, 6.03], [8.59, 3.51, 10.63], [2.55, 0.33, 1.91], [4.39, 8.03, 4.84], [11.6, 5.46, 10.03], [1.01, 2.25, 1.41], [8.06, 9.29, 4.65], [6.88, 3.29, 3.47], [5.98, 3.21, 9.07], [4.92, 5.3, 2.14], [4.02, 4.63, 5.21], [5.91, 9.38, 2.48], [3.18, 0.22, 5.16], [4.44, 7.51, 9.49], [6.2, 7.6, 0.36], [9.24, 2.63, 4.28], [8.09, 5.4, 1.56], [9.29, 7.0, 10.83], [1.04, 3.42, 10.88], [3.88, 1.85, 6.76], [0.06, 2.87, 4.64], [8.82, 8.31, 1.84], [0.91, 8.82, 11.62], [11.36, 2.34, 9.18], [8.65, 0.64, 5.75], [8.44, 4.44, 5.52], [9.66, 1.46, 10.49], [0.53, 5.83, 5.01], [7.45, 6.25, 9.5], [4.57, 5.3, 10.83], [2.32, 7.12, 6.08], [4.24, 10.25, 11.65], [6.11, 5.84, 6.76], [0.15, 10.39, 8.04], [3.98, 9.76, 8.58], [8.74, 4.78, 7.76], [10.2, 6.28, 3.76], [6.14, 3.57, 5.81], [1.8, 5.18, 3.07], [2.06, 3.8, 6.74], [3.06, 7.29, 0.77], [1.05, 1.06, 7.88], [10.79, 10.93, 5.87], [4.98, 0.75, 2.4], [7.92, 7.46, 6.1], [11.04, 4.34, 7.89], [4.24, 5.63, 8.07], [9.63, 11.21, 2.06], [1.5, 7.18, 10.01], [9.5, 3.39, 1.81], [0.52, 7.97, 2.09], [7.39, 10.66, 0.16], [6.23, 3.04, 0.49], [6.6, 11.05, 4.99]]}}, "density": {"method": "It's an input.", "g_per_cm3": 2.35}, "pressure": {"method": "The static pressure at that density, in r²SCAN+rVV10 by our DFT code.", "known_error": "It was within 1.5 GPa of VASP's in 19 films. It depends on the quench, and isn't a prediction of a deposited film's stress.", "gpa": -6.6}, "thermal_conductivity": {"method": "Calculated by the harmonic theory of Allen and Feldman, in r²SCAN+rVV10 without spin, by our plane-wave PAW DFT code. That relaxed the cell's atoms again at its volume, to 0.003 eV/Å, and found its force constants by perturbation theory, at 500 eV and the k-point (¼, ¼, ¼). They were interpolated to 4×4×4 wavevectors. The long-ranged forces of the Born charges are left out in this cell, where the filled and empty levels at that k-point, which may be a defect's, lie within 0.5 eV, and the levels there are smeared by 0.05 eV. A mode's diffusivity sums its couplings to the others by the heat flux, and we gave that sum's delta function a Gaussian's standard deviation of 1.3 meV, which is four spacings of the lower half of the modes. The modes have Bose–Einstein statistics, and the structure is frozen at every temperature. Anharmonicity, the long free paths of sound waves, any electrons' heat and a film's interfaces are left out.", "known_error": "It failed its check, and can read far too low. For 17 films of silicon nitride, silicon and carbon at room temperature, it gave a median 0.7 of the measured value, and 0.4 to 1.0 for eight in ten. It told them apart no better than one constant does. Hydrogenated silicon came out at a third of the measured value, and a bulk diamond-like carbon at under a tenth. Three carbon films read 0.8 to 1.5 at room temperature, and 0.4 to 0.9 at 100 K.", "cautions": ["Some of these results are doubtful; see the notes after them."], "at_300_k_w_per_m_k": 0.786, "along_x_y_and_z_at_300_k_w_per_m_k": [0.702, 0.777, 0.878], "by_temperature_w_per_m_k": {"100 K": 0.39, "150 K": 0.564, "200 K": 0.673, "250 K": 0.741, "300 K": 0.786, "400 K": 0.836, "500 K": 0.863, "600 K": 0.878}, "notes_on_the_results": {"cautions": ["In this cell, halving or doubling the Gaussian changes the value at 100 K by 14%."]}}, "notes_on_the_results": {"remarks": ["The cells that count have small voids, as 2% of their volume lies over 2.5 Å from any atom."]}, "run_times": ["r²SCAN+rVV10 relaxation, perturbation theory and Allen–Feldman sums in our DFT code (100 atoms): 588 s on 16 vCPUs (AMD EPYC)."]}